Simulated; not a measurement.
{"formula": "Y2Zn16In", "space_group": "R3m", "property": "relaxed structure and formation energy", "method": {"name": "r²SCAN", "program": "dft", "known_error": "On alloys and other crystals with few anions or none in our tests, it missed measured formation enthalpies by 0.05 eV per atom and volumes by 1.5% on average. Its competing phases and elements may have used any of our builds. Put on one zero, their energies agreed within 0.13 meV per atom in nine of ten, but about one magnetic run in fifty ended in another state."}, "notes": ["A learned potential took the relaxation's first steps, and DFT finished it. No distortion of lower symmetry was looked for, except any that an order of spins or orbitals brings, so the crystal may be unstable against one.", "The hull is built from a list of measured and predicted phases of these elements, in the same method. Most of those were relaxed by a learned potential and then loosely by DFT, which in a few left the potential's cell as it was.", "In our tests the cohesive energies of 22 transition metals missed by 0.4 eV per atom on average, and a compound carries its elements' errors in proportion.", "The states at the Fermi level are averaged over about 0.1 eV.", "A label such as Y1 counts that element's sites, in the structure's order.", "The formation energy is relative to hcp Y (ferromagnetic in r²SCAN, unlike the real metal; the moments lower that metal by about 40 meV per Y atom), hcp Zn and tetragonal In.", "Our list of phases has no other structure of this formula, so none was compared."], "structure": {"cell": {"a": 8.963, "c": 13.022}, "sites": [["Y", "3a", 0, 0, 0], ["Y", "3a", 0, 0, 0.3241], ["Zn", "3a", 0, 0, 0.5543], ["Zn", "9b", 0.161, 0.839, 0.493], ["Zn", "9b", 0.1624, 0.8376, 0.1481], ["Zn", "9b", 0.1747, 0.8253, 0.8395], ["Zn", "18c", 0.0004, 0.3027, 0.6596], ["In", "3a", 0, 0, 0.7591]], "relaxed_in": "r²SCAN", "before_relaxation": {"source": "a calculated one from the Alexandria database", "space_group": "R3m", "cell": {"a": 9.088, "c": 13.203}, "sites": [["Y", "3a", 0, 0, 0], ["Y", "3a", 0, 0, 0.3234], ["Zn", "3a", 0, 0, 0.5537], ["Zn", "9b", 0.1609, 0.8391, 0.4927], ["Zn", "9b", 0.1616, 0.8384, 0.1477], ["Zn", "9b", 0.1754, 0.8246, 0.8392], ["Zn", "18c", 0.0005, 0.3053, 0.6593], ["In", "3a", 0, 0, 0.7587]]}}, "values": {"formation_energy_eV_per_atom": -0.269, "energy_above_hull_meV_per_atom": 11, "cohesive_energy_eV_per_atom": 2.07, "band_gap_eV": 0.0, "states_at_fermi_level_per_eV_per_atom": 0.18, "unenhanced_sommerfeld_coefficient_mJ_per_K2_per_mol_of_atoms": 0.43, "density_g_per_cm3": 7.36, "volume_Å3_per_atom": 15.9, "magnetic_order": "none", "dimensions_of_bonding": 3, "is_polar": true, "nearest_neighbours_Å": {"Zn–Zn": 2.51, "Zn–In": 2.67, "Y–Zn": 3.0}, "neighbours": {"Y1": "18 Zn at 3.13 to 3.50 Å and 1 In at 3.14 Å", "Y2": "19 Zn at 3.00 to 3.41 Å", "Zn1": "12 Zn (3 at 2.62, 3 at 2.82 and 6 at 3.04 Å), 1 In at 2.67 Å and 1 Y at 3.00 Å", "Zn2": "9 Zn at 2.56 to 2.70 Å, 1 In at 2.82 Å and 2 Y at 3.33 and 3.50 Å [icosahedron]", "Zn3": "9 Zn at 2.51 to 2.82 Å and 3 Y (1 at 3.17, 1 at 3.35 and 1 at 3.41 Å) [distorted icosahedron]", "Zn4": "8 Zn at 2.51 to 2.73 Å, 1 In at 2.91 Å and 3 Y (1 at 3.15, 1 at 3.34 and 1 at 3.42 Å) [distorted icosahedron]", "Zn5": "9 Zn at 2.56 to 3.04 Å, 1 In at 3.01 Å and 2 Y at 3.13 and 3.14 Å", "In": "13 Zn at 2.67 to 3.01 Å and 1 Y at 3.14 Å"}, "lowest_mixture_of_other_formulas": [{"formula": "Y2Zn17", "space_group": "R-3m", "share_of_atoms": 0.941, "formation_energy_eV_per_atom": -0.283, "structure_is_from": "the Materials Project"}, {"formula": "In", "share_of_atoms": 0.034}, {"formula": "YIn3", "space_group": "Pm-3m", "share_of_atoms": 0.025, "formation_energy_eV_per_atom": -0.528, "structure_is_from": "the Materials Project"}], "energy_above_that_mixture_meV_per_atom": 11}, "notes_on_the_results": {"notes": ["The relaxed crystal is itself among the listed phases, one from Alexandria.", "No lower state came from starting with parallel or opposed spins."]}, "run_times": {"relaxation_and_ground_state": ["The learned potential PET-MAD, first guess at the structure, which DFT may not use (19 atoms): 11 s on 4 vCPUs (AMD EPYC).", "r²SCAN single point, 8 runs: from 17 s (19 atoms, 128 k-points, light settings) to 68 s (38 atoms, 4×4×4 k-mesh, spin-polarised, light settings) on 4 vCPUs, summing to 5.2 min.", "r²SCAN single point, 4 runs (spin-polarised, light settings): from 9 s (19 atoms, 112 k-points) to 42 s (38 atoms, 56 k-points) on 16 vCPUs, summing to 84 s.", "r²SCAN relaxation (19 atoms, 175 k-points, 4 steps): 32 s on 4 vCPUs (AMD EPYC 9R45).", "r²SCAN single point with band energies (19 atoms, 175 k-points, bands at 98 k-points): 2.6 min on 4 vCPUs (Intel Xeon Platinum 8375C).", "Together these used 56 vCPU-minutes."]}}